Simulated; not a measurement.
{"step": "MoH2* → MoH* + H*", "face": "Mo(111)", "about": "Part of a network of reactions for the thermal atomic layer deposition of Mo on itself. The slab was cut from the crystal at rev-vdW-DF2's lattice (a = 3.149 Å), and is 9.7 Å thick, with its lowest 50% of atoms held. In rev-vdW-DF2 its surface energy is 8% above that of the lowest face that was tried, (110). In rev-vdW-DF2's tests of this slab with Cl, CO and an adatom, a finer k-mesh than the energies' moved an energy of adsorption by up to 0.03 eV (1.5%), a wider cell (where the site was the same) by 0.010 eV (0.6%), and more held layers by 0.06 eV (3.7%), where the percentages are of those energies' mean size.", "method": "Plane-wave PAW DFT in our DFT code. rev-vdW-DF2 made the structures and vibrations, from starts that learned potentials proposed, and r²SCAN+rVV10, optB88-vdW and RPBE are single points on those structures. optB88-vdW is close kin to rev-vdW-DF2, so their agreement shows little, and RPBE has no dispersion, so it binds large fragments too weakly. A star marks what is adsorbed. Each fragment is alone in its cell on a clean face, where a film that grows is crowded and rough. Energies are electronic, with no zero-point energy unless they say so. The slab is Mo84, with its lowest 42 atoms held, in a cell of 1.20 nm² by 25 Å, with a dipole correction. Its k-mesh is 2×2 shifted for structures and 3×3 shifted for energies, which are extrapolated from a Gaussian smearing of 0.2 eV. Each energy had a search for lower electronic states. rev-vdW-DF2's also tested for a magnet, and the other methods have spin only where it found one. Wavenumbers are with the slab held still, so by the reduced mass the stretch of a bond to one of its atoms is too low, by up to about half where that atom is much the lighter. Reactants and products are each at their lowest found, and apart, from runs that aren't among those timed here. Atoms count as bonded within 1.22 times the sum of their covalent radii plus 0.1 Å, and hollows of different stacking aren't told apart.", "search": "The learned potential PET-MAD began 18 scans and 40 guesses with the bonds half made, and refined the lowest, which it also tried at 24 other places. Another learned potential climbed from 32 copies of the lowest tops. DFT tried 2 of the lowest paths, and a lower one may exist. Moves between sites and conformers are taken to be faster than the step. One calculator jumped between all these structures, which is the likely cause of any warning on its trajectory's energy.", "known_errors": ["Against 15 barriers of small molecules on Ru, Rh, Ir and NiAl, derived from measurements (three are those of functionals that match molecular beams, one of them RPBE), the mean absolute error was 0.41 eV (46% of the mean size) in rev-vdW-DF2, 0.50 (55%) in r²SCAN+rVV10, 0.35 (39%) in optB88-vdW and 0.16 (18%) in RPBE. On average rev-vdW-DF2 put the 7 from the gas 0.56 eV (77%) too low, the 5 splittings on the surface 0.29 eV (31%) too low and the 3 recombinations 0.28 eV (22%) too high. In rev-vdW-DF2, 29 differences between them of over 0.2 eV (0.87 on average) were 58% off, and 86% had the right sign. So rev-vdW-DF2 missed our pass mark (0.2 eV and 25%, with differences under 50% off and 85% right in sign). RPBE met it. Trends between faces are barely tested. No measured case had a halogen, a precursor or a large ligand, or was on Mo or a silicide.", "In all 26 whole reactions that were checked against tabulated enthalpies (of metal halides, carbonyls and RuO₄), all four methods put the way from the gaseous precursor to the film too far uphill, by a mean 1.6 to 1.9 eV a molecule (47% to 57% of the mean size). Their spread doesn't show this error, and how it's shared among the steps is unknown.", "A random 162 steps were searched again on PET-MAD alone, about three times as hard and from another seed. In rev-vdW-DF2 its top was over 0.1 eV lower (about 14% of a typical barrier) in 24, and that much higher in 11. Only 10 of the lower ones were converged saddles that lead to the products, and those were at most 0.5 eV lower.", "As a test of the program alone, VASP made r²SCAN+rVV10 single points on the same structures for 1099 steps of smaller fragments without spin. Its barriers differed from our DFT code's by a mean 0.004 eV (0.6% of their mean size), and by at most 0.03."], "outcome": "The top is a saddle that was converged on DFT's forces, with a negative curvature along its mode. DFT relaxations from its two sides gave the structures before and after it. Those could stop at 0.05 eV/Å, so either may be a shelf and no true minimum.", "top_above_the_reactants_eV": {"rev-vdW-DF2": 0.32, "r²SCAN+rVV10": 0.35, "optB88-vdW": 0.31, "RPBE": 0.32, "range": "0.04 eV, 12% of their mean size (0.04 eV without RPBE)"}, "reaction_energy_eV": {"rev-vdW-DF2": 0.15, "r²SCAN+rVV10": 0.14, "optB88-vdW": 0.12, "RPBE": 0.11, "range": "0.04 eV, 31% of their mean size (0.03 eV without RPBE)", "signs": "agree"}, "rates": {"about": "By transition-state theory, at kT/h over the highest in free energy of the top and the two sides, with no tunnelling, diffusion or count of equivalent paths. Where two fragments meet, a constant is per site, and is to be multiplied by both coverages. The adsorbate's atoms vibrate harmonically on a rigid slab, with imaginary modes and those under 50 cm⁻¹ raised to that, which understates the entropy of what is loosely bound.", "°C": [200, 300, 400], "forward": {"rev-vdW-DF2_zero_point_change_to_the_top_eV": -0.06, "rev-vdW-DF2_prefactor_over_the_top_at_300_°C_per_s": "1.1e+13", "log10_rate_constant_per_s": {"rev-vdW-DF2": [10.2, 10.7, 11.1], "r²SCAN+rVV10": [9.8, 10.5, 10.9], "optB88-vdW": [10.2, 10.8, 11.2], "RPBE": [10.2, 10.8, 11.2], "range": [0.4, 0.3, 0.3], "range_without_RPBE": [0.4, 0.3, 0.3]}}, "backward": {"rev-vdW-DF2_zero_point_change_to_the_top_eV": -0.04, "rev-vdW-DF2_prefactor_over_the_top_at_300_°C_per_s": "6.6e+12", "log10_rate_constant_per_s": {"rev-vdW-DF2": [11.3, 11.6, 11.8], "r²SCAN+rVV10": [11.0, 11.3, 11.6], "optB88-vdW": [11.2, 11.5, 11.7], "RPBE": [11.0, 11.4, 11.6], "range": [0.3, 0.3, 0.2], "range_without_RPBE": [0.3, 0.3, 0.2]}}}, "in_rev-vdW-DF2": {"apart": {"MoH2*": "Mo to 7 Mo; H to 2 Mo; H to 1 Mo", "MoH*": "Mo to 7 Mo; H to 1 Mo", "H*": "H to 2 Mo"}, "along_the_path": {"before": {"eV_against_the_top_on_the_structures_mesh": -0.12, "parting_Mo1–H2_Å": 2.02, "bonded": "Mo to 7 Mo; H to 2 Mo; H to 1 Mo"}, "top": {"eV_against_the_top_on_the_structures_mesh": 0.0, "parting_Mo1–H2_Å": 3.12, "bonded": "Mo to 7 Mo; H to 2 Mo; H to 1 Mo"}, "after": {"eV_against_the_top_on_the_structures_mesh": -0.14, "parting_Mo1–H2_Å": 3.49, "bonded": "Mo to 7 Mo; H to 2 Mo; H to 1 Mo"}}, "at_the_top": {"bonds_to_the_slab_Å": {"Mo1–Mo(s)": [2.42, 2.62, 2.66, 2.72, 2.98, 3.01, 3.09], "H2–Mo(s)": [1.87, 2.06], "H3–Mo(s)": [1.92]}, "own_bonds_Å": {"Mo1–H3": 1.89}, "bader_charge_e": -0.73, "bader_charges_e": {"Mo1": 0.13, "H2": -0.4, "H3": -0.46}, "work_function_eV": {"clean": 4.27, "with_it": 4.38}, "d_band_centre_of_the_bonded_atoms_when_clean_eV": -0.17, "largest_move_of_a_slab_atom_Å": 0.13, "wavenumbers_cm-1": "133i 122 140 209 347 562 1128 1270 1356", "structure_Å": "Mo1 0.00 0.00 0.86; H2 2.05 -2.36 0.82; H3 -1.14 -1.18 1.80; Mo(s) 0.06 -0.01 -1.56; Mo(s) -2.50 0.49 -0.69; Mo(s) 0.90 -2.44 -0.65; Mo(s) 1.80 1.97 -0.69; Mo(s) -0.76 2.38 0.07; Mo(s) 2.56 -0.50 0.09; Mo(s) -1.66 -1.94 0.12"}}, "run_times": ["a search for a fragment's poses with the learned potential PET-MAD (87 atoms): 178 s on 16 vCPUs (Intel Xeon).", "a search for a step's saddles with the learned potential PET-MAD (87 atoms): 223 s on 16 vCPUs (Intel Xeon).", "rev-vdW-DF2 search for a saddle and its ends in our DFT code, with the learned potential PET-MAD choosing the steps (87 atoms): 2,026 s on 16 vCPUs (Intel Xeon).", "rev-vdW-DF2 relaxation of a slab in our DFT code (84 atoms): 71 s on 16 vCPUs (Intel Xeon).", "rev-vdW-DF2 single point on a slab in our DFT code, with a search for lower electronic states, 3 runs (84 to 87 atoms): 55 to 929 s each on 16 vCPUs (AMD EPYC, Intel Xeon).", "r²SCAN+rVV10 single point on a slab in our DFT code, with a search for lower electronic states, 2 runs (84 to 87 atoms): 183 to 657 s each on 16 vCPUs (AMD EPYC, Intel Xeon).", "optB88-vdW single point on a slab in our DFT code, with a search for lower electronic states, 2 runs (84 to 87 atoms): 81 to 134 s each on 16 vCPUs (AMD EPYC, Intel Xeon).", "RPBE single point on a slab in our DFT code, with a search for lower electronic states, 2 runs (84 to 87 atoms): 52 to 168 s each on 16 vCPUs (AMD EPYC, Intel Xeon).", "searches for saddles and their ends with a learned potential, and not DFT (87 atoms): 17 s on one shared H100.", "rev-vdW-DF2 force constants of an adsorbate by finite differences in our DFT code (87 atoms): 608 s on 16 vCPUs (Intel Xeon)."]}